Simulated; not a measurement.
{"material": "amorphous As₃₇S₃₉Se₂₄", "nominal_atomic_percent": {"As": 37.0, "S": 39.0, "Se": 24.0}, "how_its_cells_were_made": "A learned potential (a NEP) cooled 6 melts of about 99 atoms (starting temperature 1200 K) at 0.7 K/ps, under 0.3 GPa, and another, PET-MAD, annealed them. VASP, in r²SCAN+rVV10 without spin, then relaxed each glass's atoms and volume at 0 K. The melts were cooled under a load, which was chosen to bring six trial glasses near their measured densities. So fast a quench leaves more disorder than a real glass has, and the composition may really crystallise or unmix.", "cell": "Number 2 of 5. One cell's values scatter about the glass's.", "atoms_in_the_cell": {"As": 38, "S": 40, "Se": 24}, "structure": {"method": "A learned potential's quench, last relaxed in r²SCAN+rVV10 by our DFT code.", "cubic_cell_side_angstrom": 14.047, "positions_angstrom": {"As": [[13.66, 4.91, 1.93], [1.45, 10.67, 0.05], [2.01, 13.21, 5.96], [9.57, 3.28, 3.03], [5.17, 1.24, 7.26], [9.14, 5.44, 0.6], [8.22, 11.23, 2.69], [2.15, 3.62, 10.89], [1.8, 7.44, 10.95], [3.55, 10.22, 7.24], [12.04, 12.86, 8.99], [12.59, 1.34, 1.98], [6.01, 6.84, 13.73], [14.01, 0.56, 6.51], [9.39, 4.96, 8.39], [5.66, 6.26, 3.35], [13.91, 3.76, 7.61], [9.6, 13.13, 7.08], [12.03, 10.99, 3.07], [12.08, 2.72, 12.49], [10.91, 5.66, 11.21], [2.73, 5.23, 0.22], [5.04, 11.91, 10.3], [11.46, 13.33, 13.19], [6.11, 7.1, 6.49], [0.95, 10.59, 10.51], [1.74, 0.08, 0.99], [4.28, 0.16, 3.74], [10.18, 10.62, 12.11], [1.77, 9.98, 4.52], [5.92, 3.34, 13.97], [8.01, 9.85, 9.32], [11.59, 7.95, 2.36], [11.74, 5.06, 5.8], [3.92, 0.76, 12.21], [8.15, 1.73, 5.39], [7.2, 0.6, 1.73], [5.79, 4.45, 9.42]], "S": [[1.85, 4.5, 2.15], [3.77, 10.86, 5.03], [0.39, 12.31, 1.25], [13.86, 0.16, 8.7], [12.31, 11.44, 12.24], [10.17, 3.54, 11.57], [12.43, 9.71, 1.21], [3.03, 8.06, 12.82], [1.15, 4.73, 12.67], [5.15, 0.14, 10.41], [0.16, 1.61, 0.43], [2.74, 9.28, 9.96], [10.95, 9.26, 4.11], [10.11, 0.63, 5.48], [8.96, 6.28, 10.17], [11.62, 12.1, 6.87], [10.4, 5.34, 2.5], [11.88, 3.1, 7.03], [8.53, 9.62, 7.05], [9.39, 12.73, 12.46], [6.97, 12.37, 1.24], [6.89, 5.0, 12.7], [4.32, 3.13, 8.21], [0.52, 11.84, 5.03], [4.59, 2.91, 12.0], [10.28, 0.23, 8.91], [6.64, 8.08, 11.9], [10.67, 6.44, 7.3], [7.49, 1.56, 7.55], [9.19, 3.82, 5.23], [13.99, 5.59, 6.41], [4.22, 8.05, 3.19], [2.0, 7.36, 0.39], [1.38, 2.36, 6.81], [5.29, 11.27, 12.53], [12.14, 0.68, 11.52], [1.91, 11.86, 12.23], [10.18, 10.33, 9.82], [4.96, 0.95, 1.73], [7.38, 7.09, 4.59]], "Se": [[2.03, 0.96, 3.22], [7.11, 10.08, 12.72], [13.09, 3.15, 3.51], [13.87, 8.72, 11.55], [4.71, 2.15, 5.06], [1.71, 1.29, 11.34], [2.59, 12.28, 8.13], [13.85, 4.03, 9.95], [7.28, 1.4, 13.47], [7.29, 12.13, 9.49], [10.79, 6.76, 13.35], [10.26, 12.47, 2.35], [7.15, 4.99, 7.32], [4.37, 5.86, 5.43], [7.44, 12.29, 4.77], [7.82, 7.38, 1.26], [3.33, 11.08, 1.62], [4.39, 6.26, 9.38], [13.58, 6.88, 3.35], [7.31, 3.64, 2.4], [5.0, 9.43, 1.58], [10.84, 2.16, 0.49], [6.78, 10.37, 5.94], [1.64, 8.89, 6.7]]}}, "density": {"method": "The volume that VASP's r²SCAN+rVV10 gave after the learned potential's quench.", "known_error": "It was about 4% under the measured density in 32 chalcogenide glasses and films.", "g_per_cm3": 3.61}, "thermal_conductivity": {"method": "Calculated by the harmonic theory of Allen and Feldman, in r²SCAN+rVV10 without spin, by our plane-wave PAW DFT code. That relaxed the cell's atoms again at its volume, to 0.003 eV/Å, and found its force constants by perturbation theory, at 300 eV and Γ. They were interpolated to 4×4×4 wavevectors, with the long-ranged forces of the Born charges. A mode's diffusivity sums its couplings to the others by the heat flux, and we gave that sum's delta function a Gaussian's standard deviation of 0.48 meV, which is four spacings of the lower half of the modes. The modes have Bose–Einstein statistics, and the structure is frozen at every temperature. Anharmonicity, the long free paths of sound waves, any electrons' heat and a film's interfaces are left out.", "known_error": "It usually reads low, and it failed its check on changes. For about 35 chalcogenide glasses and films at room temperature, it gave a median of about 0.75 of the measured value, and 0.6 to 1.15 for eight in ten. Most bulk selenides read about 0.7, as did Ge₂Sb₂Te₅, the best-measured film, while one laboratory's films and two Te-rich glasses mostly read high. It followed the changes among bulk Ge–Ga–Se glasses, but among like tellurides it did worse than assuming none. Other temperatures are unchecked, and many such glasses soften or crystallise below 600 K.", "at_300_k_w_per_m_k": 0.175, "along_x_y_and_z_at_300_k_w_per_m_k": [0.15, 0.189, 0.185], "by_temperature_w_per_m_k": {"100 K": 0.15, "150 K": 0.163, "200 K": 0.169, "250 K": 0.173, "300 K": 0.175, "400 K": 0.177, "500 K": 0.178, "600 K": 0.179}}, "dielectric_response": {"method": "Perturbation theory in r²SCAN+rVV10 by our DFT code, on one shifted k-point, with the ions' part from the harmonic modes at Γ. One soft mode can dominate that part in a cell.", "known_error": "These weren't checked against measurements, and defect levels in a quenched cell's gap can inflate them. In 99 chalcogenide cells the electronic constant was a median 6% above that of a method in VASP, and the static one 9%.", "electronic_dielectric_constant": 7.46, "static_dielectric_constant": 15.4, "mean_born_charges_e": {"As": 2.11, "S": -1.35, "Se": -1.08}}, "notes_on_the_results": {"remarks": ["One melt gave no relaxation. The relaxation stalled."]}, "run_times": ["r²SCAN+rVV10 relaxation, perturbation theory with a field and Allen–Feldman sums in our DFT code (102 atoms): 739 s on 16 vCPUs (AMD EPYC)."]}